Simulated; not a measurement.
{"subject": "A step of wet etching: the Ge–Si bond of GeH₂(SiH₃)–SiH₃, attacked in water by OH⁻, with 3 further water molecules", "context": "The cluster is a free molecule that stands for one site of SiGe, with no lattice to hold it. The etchant is met in TMAH, KOH and ammonia baths. Clusters and etchants are crossed systematically, so this needn't be a workable etch, and one step's rate isn't a film's etch rate.", "cluster_smiles": "[SiH3][GeH2:1][SiH3:2]", "etchant_smiles": "[OH-:3]", "numbered_atoms": "1 is the centre, 2 leaves it, and 3 or an atom like it attacks. Protons on N, O, S and halogens are free to move, so the names are of the starting forms.", "total_charge": -1, "method": {"search": "A learned potential (OrbMol-v2), with a correction for the solvent that we fitted to DFT, searched at random for the complexes, intermediates and saddles, with protons passing directly or by way of the other molecules. It kept only paths on which the named etchant breaks the named bond, though a water may bind the centre too, and which leave the cluster's other bonds whole. So an attack by another of the molecules, on another bond or on a capping group may be faster. Most of that search ran on a quicker network that we taught to copy the potential, which then refined the lowest. All structures are closed shells, so no path by way of radicals, or of the solid's own electrons and holes, was searched.", "structures_and_vibrations": "B3LYP-D4 in PySCF, in a C-PCM continuum of water with SMD's radii (but at least 2 Å for metals), then converged the lowest candidates, followed each saddle downhill to both its ends by relaxations in short steps, and gave the vibrations, by differences of its forces. Its basis is def2-SVP on H to F, and def2-TZVP on heavier atoms without the main groups' f functions, with diffuse functions on N, chalcogens and halogens. Every structure, vibration and energy here is from DFT or beyond. ", "energies": "Final energies are single points by PySCF, in the def2-TZVPD basis with density fitting, in SMD's continuum of water at 25 °C, with SMD18's radii for Br and I and at least 2 Å for each metal. Elements past Kr have def2's scalar-relativistic core potentials, and there is no other relativity, no spin–orbit coupling and no counterpoise correction. The second continuum is C-PCM, with 1.2 times the van der Waals radii (1.32 Å for H, and at least 2.4 Å for metals) and no surface tensions. The values in a vacuum are on the same structures. There most ions with two or more negative charges don't bind their last electrons, which only the basis holds in. CCSD(T) is a composite estimate of its basis limit in a vacuum, with ωB97M-V's solvation energy added: Hartree–Fock in quadruple zeta, MP2's correlation extrapolated from triple and quadruple zeta (both by PySCF), and Psi4's DLPNO-CCSD(T) less its local MP2 in triple zeta, with its normal cut-offs, but for a tight one on pairs and looser ones on triples. The bases are jun-cc-pV(n+d)Z for H, B to F and Al to Cl, cc-pwCVnZ for the d block, and aug-cc-pwCVnZ less its highest diffuse shell for the heavier p block, with core potentials from Cu on. The d block's outer cores and the heavier p block's d shells are correlated, and other cores are frozen. On 14 small reactions of ours, the local approximation was 0.014 eV (0.6% of their mean size) from canonical CCSD(T) on average, and at most 0.04 eV (3%), and bound every complex a little too weakly.", "charges_and_bond_orders": "Charges, Wiberg's bond orders (both in intrinsic atomic orbitals) and frontier levels are ωB97M-V's in SMD. Atoms are numbered by their lines in that point's own structure, and angles are in degrees.", "free_energies": "A free energy adds to each method's energy the zero-point and thermal terms of a rigid rotor and harmonic oscillator, with Grimme's free-rotor entropy for soft modes, at 1 mol/L. Each state is the lowest arrangement that was found for it, with no symmetry number or entropy of conformers, so values are for one bond. Changes of conformer and of hydrogen bonds, the moves of protons away from an intermediate's centre or within the reactants' and products' complexes, and a metal's uptake of water are all taken to be fast.", "barriers_and_rates": "The barrier is the largest rise in free energy along the path, from the separate reactants, their complex, or any intermediate that is reached before that rise's top. B3LYP-D4, with estimated thermal terms, judges which minima off the path are so reached. But where such a minimum seemed deep enough to raise the barrier, and its way in lay within about 30 kJ/mol of that top, ωB97M-V at 25 °C settles it for all methods. Every method's barrier is along the path that is lowest by ωB97M-V, which needn't be its own lowest. Rates are Eyring's, with no tunnelling or recrossing. The continuum is that of pure water at 25 °C at every temperature, which is a rough stand-in for a hot or concentrated bath, and its own entropy is counted in the energy. Bringing molecules together costs a gas's entropy here, so a barrier from the separate reactants probably grows too fast with temperature, by roughly 15 kJ/mol in 100 K, and these rates give no reliable activation energy."}, "known_errors": "These calculations missed their check against measurements, in every method. On 31 measured rates of molecules in water, ωB97M-V's barriers are 13 kJ/mol (17%) off on average, which is over a hundredfold in rate. It orders 49 of 53 clearly different pairs of molecules' rates rightly, but its differences are about as far off as the measured ones are large. Against 19 etch rates of Si, Ge and their compounds, each taken as one site's barrier, it's 27 kJ/mol (30%) off, and orders only 16 of 21 clear pairs rightly, so it doesn't predict selectivities. Its 22 activation energies are 30 kJ/mol (51%) too low on average. No molecule tested an oxidation, fluoride's attack on Si, or any bond of Si or Ge but Si–O, and nothing tested HfO₂, ZrO₂, a low-k film or any III–V compound but AlN. For bonds of Ge, ωB97M-V rightly makes SiGe slower than Si in TMAH, but with a barrier 40 kJ/mol (46%) too high. That of Ge in H₂O₂ is 57 (83%) too high, which wrongly makes it slower than Si there, though it really etches far faster. Water's own path also runs in such a bath, so a barrier above water's doesn't mean that this etchant slows the step. In our own tests, three new searches in place of the one, with an earlier and less thorough way of following them up, moved 102 barriers by 4 kJ/mol (6%) on average, 13 of them by over 10, and by at most 26. Converging and vibrating the structures again in a triple-zeta basis on every atom moved 21 smaller cases' barriers by 1.2 kJ/mol (1.4%) on average, and by at most 4. The forces leave out the grid's response. Adding it, on a finer grid, moved 34 structures' free energies by 0.3 kJ/mol on average (0.4% of a typical barrier), and by at most 3.", "separate_reactants": {"about": "The zero of every level is the cluster alone at 1 mol/L, and the etchant together with its waters at 1 mol/L, each in the continuum.", "cluster": {"centre": "Ge2", "centre's_charge": 0.05, "centre's_neighbours": [{"atoms": "Ge2–Si3", "group": "SiH₃, which leaves", "length_ang": 2.391, "bond_order": 1.0, "charge": 0.44}, {"atoms": "Ge2–Si1", "group": "SiH₃", "length_ang": 2.391, "bond_order": 1.0, "charge": 0.44, "angle_from_the_leaving_atom": 111}, {"atoms": "Ge2–H7", "group": "H", "length_ang": 1.545, "bond_order": 0.97, "charge": -0.07, "angle_from_the_leaving_atom": 109}, {"atoms": "Ge2–H8", "group": "H", "length_ang": 1.545, "bond_order": 0.97, "charge": -0.07, "angle_from_the_leaving_atom": 109}], "highest_filled_eV": -9.633, "lowest_empty_eV": 1.108}, "etchant_with_its_waters": {"molecules": "OH⁻ + 3 H₂O", "highest_filled_eV": -9.85}}, "mechanism": "direct: no adduct of the new group was found to lie on the path", "lowest_path_found": [{"point": "the reactants' complex", "molecules": "GeSi₂H₈ + OH⁻ + 3 H₂O", "free_energy_at_25_C_kJ_per_mol": {"ωB97M-V": 34.0, "PBE0-D3(BJ)": 33.8, "r²SCAN-D4": 33.8, "LC-ωPBE-D3(BJ)": 35.0, "CCSD(T)": 35.9, "ωB97M-V in C-PCM": 43.5}, "energy_without_thermal_terms_by_ωB97M-V_kJ_per_mol": -22.3, "centre": "Ge2", "centre's_charge": 0.05, "centre's_neighbours": [{"atoms": "Ge2–Si3", "group": "SiH₃, which leaves", "length_ang": 2.391, "bond_order": 1.0, "charge": 0.44}, {"atoms": "Ge2–Si1", "group": "SiH₃", "length_ang": 2.39, "bond_order": 1.0, "charge": 0.43, "angle_from_the_leaving_atom": 112}, {"atoms": "Ge2–H11", "group": "H", "length_ang": 1.547, "bond_order": 0.97, "charge": -0.07, "angle_from_the_leaving_atom": 108}, {"atoms": "Ge2–H12", "group": "H", "length_ang": 1.544, "bond_order": 0.96, "charge": -0.07, "angle_from_the_leaving_atom": 110}]}, {"point": "held point 1", "what": "No lower saddle was found for this part, in which Ge2–O7 forms, Ge2–Si3 breaks and H22 moves from O7 to O6. In its place this is the structure relaxed with Ge2–Si3 held apart, from which DFT falls to the bonded side when it's let go.", "force_left_on_that_bond_eV_per_ang": 0.08, "free_energy_at_25_C_kJ_per_mol": {"ωB97M-V": 116.9, "PBE0-D3(BJ)": 125.1, "r²SCAN-D4": 127.5, "LC-ωPBE-D3(BJ)": 135.7, "CCSD(T)": 127.1, "ωB97M-V in C-PCM": 116.8}, "energy_without_thermal_terms_by_ωB97M-V_kJ_per_mol": 59.9, "centre": "Ge2", "centre's_charge": 0.65, "centre's_neighbours": [{"atoms": "Ge2–Si3", "group": "SiH₃, which leaves", "length_ang": 4.307, "bond_order": 0, "charge": -0.33}, {"atoms": "Ge2–Si1", "group": "SiH₃", "length_ang": 2.396, "bond_order": 0.97, "charge": 0.4, "angle_from_the_leaving_atom": 62}, {"atoms": "Ge2–O7", "group": "OH", "length_ang": 1.853, "bond_order": 0.7, "charge": -0.85, "hydrogen_bonds_accepted": 1, "angle_from_the_leaving_atom": 161}, {"atoms": "Ge2–H11", "group": "H", "length_ang": 1.533, "bond_order": 0.95, "charge": -0.09, "angle_from_the_leaving_atom": 72}, {"atoms": "Ge2–H12", "group": "H", "length_ang": 1.544, "bond_order": 0.94, "charge": -0.1, "angle_from_the_leaving_atom": 93}]}, {"point": "intermediate 1", "what": "an intermediate with the bond broken and a new group on the centre", "molecules": "GeSiH₆O + SiH₃⁻ + 3 H₂O", "free_energy_at_25_C_kJ_per_mol": {"ωB97M-V": 106.9, "PBE0-D3(BJ)": 110.9, "r²SCAN-D4": 110.6, "LC-ωPBE-D3(BJ)": 124.3, "CCSD(T)": 114.2, "ωB97M-V in C-PCM": 101.5}, "energy_without_thermal_terms_by_ωB97M-V_kJ_per_mol": 50.9, "centre": "Ge2", "centre's_charge": 0.63, "centre's_neighbours": [{"atoms": "Ge2–Si3", "group": "SiH₃, which leaves", "length_ang": 4.175, "bond_order": 0, "charge": -0.27}, {"atoms": "Ge2–Si1", "group": "SiH₃", "length_ang": 2.393, "bond_order": 0.98, "charge": 0.41, "angle_from_the_leaving_atom": 65}, {"atoms": "Ge2–O7", "group": "OH", "length_ang": 1.838, "bond_order": 0.72, "charge": -0.82, "hydrogen_bonds_accepted": 2, "angle_from_the_leaving_atom": 49}, {"atoms": "Ge2–H11", "group": "H", "length_ang": 1.541, "bond_order": 0.95, "charge": -0.09, "angle_from_the_leaving_atom": 139}, {"atoms": "Ge2–H12", "group": "H", "length_ang": 1.544, "bond_order": 0.94, "charge": -0.1, "angle_from_the_leaving_atom": 107}]}, {"point": "saddle 1", "what": "Between the two ends of its descents, H17 moves from O5 to Si3.", "unstable_mode_per_cm": "1220i", "that_mode_mostly_changes": ["O5–H17", "Si3–H17"], "free_energy_at_25_C_kJ_per_mol": {"ωB97M-V": 121.0, "PBE0-D3(BJ)": 118.0, "r²SCAN-D4": 109.1, "LC-ωPBE-D3(BJ)": 131.8, "CCSD(T)": 126.5, "ωB97M-V in C-PCM": 114.1}, "energy_without_thermal_terms_by_ωB97M-V_kJ_per_mol": 73.5, "centre": "Ge2", "centre's_charge": 0.63, "centre's_neighbours": [{"atoms": "Ge2–Si3", "group": "SiH₃, which leaves", "length_ang": 4.119, "bond_order": 0, "charge": 0.03}, {"atoms": "Ge2–Si1", "group": "SiH₃", "length_ang": 2.398, "bond_order": 0.97, "charge": 0.39, "angle_from_the_leaving_atom": 67}, {"atoms": "Ge2–O5", "group": "OH", "length_ang": 1.805, "bond_order": 0.8, "charge": -0.89, "hydrogen_bonds_accepted": 2, "angle_from_the_leaving_atom": 44}, {"atoms": "Ge2–H11", "group": "H", "length_ang": 1.549, "bond_order": 0.93, "charge": -0.12, "angle_from_the_leaving_atom": 119}, {"atoms": "Ge2–H12", "group": "H", "length_ang": 1.548, "bond_order": 0.93, "charge": -0.12, "angle_from_the_leaving_atom": 130}], "other_changing_bonds": [{"atoms": "Si3–H17", "length_ang": 1.819, "bond_order": 0.57}, {"atoms": "O5–H17", "length_ang": 1.264, "bond_order": 0.37}]}, {"point": "the products' complex", "molecules": "GeSiH₅O⁻ + SiH₄ + 3 H₂O", "free_energy_at_25_C_kJ_per_mol": {"ωB97M-V": 27.4, "PBE0-D3(BJ)": 41.0, "r²SCAN-D4": 29.5, "LC-ωPBE-D3(BJ)": 34.7, "CCSD(T)": 31.9, "ωB97M-V in C-PCM": 30.2}, "energy_without_thermal_terms_by_ωB97M-V_kJ_per_mol": -19.7, "centre": "Ge2", "centre's_charge": 0.64, "centre's_neighbours": [{"atoms": "Ge2–Si3", "group": "SiH₄, which leaves", "length_ang": 4.393, "bond_order": 0, "charge": 0.56}, {"atoms": "Ge2–Si1", "group": "SiH₃", "length_ang": 2.404, "bond_order": 0.96, "charge": 0.37}, {"atoms": "Ge2–O6", "group": "O", "length_ang": 1.778, "bond_order": 0.88, "charge": -0.97, "hydrogen_bonds_accepted": 3}, {"atoms": "Ge2–H11", "group": "H", "length_ang": 1.554, "bond_order": 0.91, "charge": -0.13}, {"atoms": "Ge2–H12", "group": "H", "length_ang": 1.556, "bond_order": 0.91, "charge": -0.13}]}], "barrier": {"at_25_C_kJ_per_mol": {"ωB97M-V": 121.0, "PBE0-D3(BJ)": 125.1, "r²SCAN-D4": 127.5, "LC-ωPBE-D3(BJ)": 135.7, "CCSD(T)": 127.1, "ωB97M-V in C-PCM": 116.8}, "range_over_the_methods_kJ_per_mol": 18.9, "that_range_as_percent_of_ωB97M-V's_barrier": 16, "by_ωB97M-V_it_runs": "from the separate reactants to saddle 1", "its_parts_by_ωB97M-V_kJ_per_mol": {"energy_in_a_vacuum": 11.6, "the_continuum": 61.9, "zero_point_energy": -3.7, "thermal_enthalpy": -0.6, "minus_T_times_entropy": 51.7}, "the_same_rise_by_the_structures'_B3LYP-D4_kJ_per_mol": 122.4}, "rates": [{"celsius": 25, "barrier_by_ωB97M-V_kJ_per_mol": 121.0, "log10_of_the_rate_per_second_with_1_mol_per_L_of_etchant": {"ωB97M-V": -8.4, "PBE0-D3(BJ)": -9.1, "r²SCAN-D4": -9.5, "LC-ωPBE-D3(BJ)": -11.0, "CCSD(T)": -9.5, "ωB97M-V in C-PCM": -7.7}, "log10_of_the_dilute_rate_constant_from_the_separate_reactants_by_ωB97M-V_L_per_mol_s": -8.4}, {"celsius": 80, "barrier_by_ωB97M-V_kJ_per_mol": 130.6, "log10_of_the_rate_per_second_with_1_mol_per_L_of_etchant": {"ωB97M-V": -6.4, "PBE0-D3(BJ)": -7.0, "r²SCAN-D4": -7.3, "LC-ωPBE-D3(BJ)": -8.5, "CCSD(T)": -7.3, "ωB97M-V in C-PCM": -5.8}}], "net_reaction": {"about": "That bond's reaction with the neutral reagent, between separate molecules in the continuum with no explicit water, each at 1 mol/L but for water, which is pure. Against eight measured equilibria, ωB97M-V's net reactions are 28 kJ/mol (109%) too favourable for the four in which HF replaces a borate's OH, and 6 (47%) off on average for the rest.", "smiles": "O + [SiH3][GeH2][SiH3] >> [OH][GeH2][SiH3] + [SiH4]", "free_energy_at_25_C_kJ_per_mol": {"ωB97M-V": -3.8, "PBE0-D3(BJ)": 12.1, "r²SCAN-D4": 2.0, "LC-ωPBE-D3(BJ)": 5.4, "CCSD(T)": 4.0, "ωB97M-V in C-PCM": -3.7}, "energy_without_thermal_terms_by_ωB97M-V_kJ_per_mol": 14.4}, "other_saddles_or_held_points": {"about": "These are the structures' own B3LYP-D4 energies, with no thermal terms, above the reactants' complex. None is on the paths above.", "list": [{"between": ["intermediate 1", "an adduct"], "is_a_saddle": true, "energy_kJ_per_mol": 106.9, "changing_bonds_ang": ["Ge–Si 2.95"]}]}, "starts_in_the_search": 8952, "series": ["Ge–SiH₃, with H or SiH₃ on the centre, in which what changes is the number of SiH₃ groups on the centre", "Ge(SiH₃)–SiH₃, with H or OH on the centre, in which what changes is the number of OH groups on the centre", "Ge(SiH₃)–SiH₃, with H or F on the centre, in which what changes is the number of F groups on the centre", "MH₂ with two M′H₃ groups, one of which leaves, in which what changes is the elements M and M′", "GeH₂(SiH₃)–SiH₃ with each etchant"], "structures_ang": {"the separate cluster": ["Si -1.481 -1.152 -0.720", "Ge -0.502 0.791 0.270", "Si 1.864 0.550 0.514", "H -1.223 -2.344 0.131", "H -2.951 -0.991 -0.875", "H -0.888 -1.396 -2.061", "H -0.806 2.025 -0.609", "H -1.141 1.042 1.655", "H 2.465 1.764 1.126", "H 2.170 -0.618 1.382", "H 2.494 0.328 -0.813"], "the reactants' complex": ["Si 0.555 1.880 -1.733", "Ge -1.320 1.471 -0.308", "Si -0.721 1.579 2.004", "O -0.207 -1.725 -2.408", "O 0.886 -2.254 -0.094", "O -1.244 -2.090 1.413", "O 2.780 -0.773 0.913", "H 0.174 1.750 -3.164", "H 1.047 3.265 -1.504", "H 1.661 0.935 -1.441", "H -2.396 2.547 -0.585", "H -1.961 0.104 -0.634", "H 0.468 0.736 2.285", "H -0.389 2.984 2.359", "H -1.840 1.128 2.872", "H -0.995 -1.210 -2.184", "H 1.169 -3.180 -0.091", "H 0.223 -1.934 -1.509", "H -1.845 -1.515 0.918", "H -0.415 -2.156 0.827", "H 2.039 -1.356 0.525", "H 2.330 -0.188 1.539"], "held point 1": ["Si 1.853 -0.366 -0.244", "Ge 0.677 1.305 1.008", "Si -0.016 -2.819 2.040", "O -1.674 -0.032 -2.136", "O -2.513 -1.218 0.281", "O -0.810 2.577 -2.186", "O 0.719 2.881 0.035", "H 2.897 0.349 -1.032", "H 0.962 -1.081 -1.187", "H 2.530 -1.330 0.656", "H -0.835 1.111 1.172", "H 1.339 1.620 2.367", "H 0.853 -3.816 1.270", "H 1.055 -2.412 3.054", "H -0.705 -3.854 2.937", "H -0.921 -0.547 -2.460", "H -2.155 -0.785 -0.526", "H -1.722 -1.582 0.758", "H -1.556 3.192 -2.108", "H -1.356 0.905 -2.136", "H 1.625 3.155 -0.178", "H -0.251 2.747 -1.385"], "intermediate 1": ["Si -2.352 -1.521 -1.453", "Ge 0.012 -1.280 -1.179", "Si -2.288 0.174 1.987", "O 3.698 1.979 0.067", "O 1.113 2.414 -0.984", "O 2.690 -0.270 1.444", "O 0.360 0.023 0.071", "H -2.983 -0.198 -1.681", "H -2.973 -2.183 -0.280", "H -2.588 -2.371 -2.653", "H 0.726 -0.762 -2.443", "H 0.710 -2.563 -0.679", "H -3.652 0.535 1.406", "H -2.713 -1.110 2.694", "H -2.347 1.094 3.205", "H 2.849 2.217 -0.367", "H 1.046 2.329 -1.947", "H 3.464 1.173 0.577", "H 1.821 -0.217 0.967", "H 3.067 -1.123 1.179", "H 0.781 1.549 -0.629", "H -0.440 0.114 0.700"], "saddle 1": ["Si -0.243 3.197 -0.152", "Ge 0.121 1.263 1.219", "Si -0.017 0.396 -2.806", "O -1.896 -1.921 0.806", "O 0.067 -0.233 0.211", "O 0.058 -3.712 1.755", "O 2.006 -1.989 0.673", "H -0.171 4.414 0.702", "H 0.785 3.317 -1.217", "H -1.587 3.155 -0.785", "H 1.501 1.319 1.920", "H -0.976 1.136 2.304", "H 1.244 0.985 -3.398", "H -0.265 -0.775 -3.731", "H -1.059 1.381 -3.284", "H -2.440 -1.503 1.490", "H 0.027 0.028 -1.025", "H -1.190 -1.241 0.585", "H -0.710 -3.160 1.486", "H 0.825 -3.185 1.435", "H 1.308 -1.287 0.500", "H 2.612 -1.586 1.312"], "the products' complex": ["Si 1.089 1.009 2.195", "Ge 1.822 -0.141 0.215", "Si -2.132 -1.683 1.351", "O -0.786 -1.784 -1.995", "O 1.781 1.189 -3.295", "O 0.715 0.174 -1.140", "O -1.047 2.045 -0.687", "H 1.923 0.624 3.368", "H -0.327 0.688 2.517", "H 1.197 2.483 2.023", "H 1.906 -1.670 0.480", "H 3.253 0.339 -0.165", "H -0.695 -2.037 1.381", "H -2.900 -2.764 0.685", "H -2.626 -1.524 2.742", "H -1.675 -1.406 -2.049", "H 1.381 0.808 -2.444", "H -0.208 -1.029 -1.642", "H 1.752 2.149 -3.172", "H -0.367 1.311 -0.849", "H -1.726 1.629 -0.137", "H -2.330 -0.411 0.618"]}, "run_times": ["search by a learned potential (OrbMol-v2) plus a model of solvation, 3 runs (11 to 22 atoms): 19 to 1,420 s each on 16 vCPUs (AMD EPYC).", "convergence of saddles, with the descents to their ends, by B3LYP-D4 in C-PCM water, in PySCF, 4 runs (22 atoms): 245 to 1,510 s each on 8 vCPUs (AMD EPYC).", "relaxation of the lowest candidates by B3LYP-D4 in C-PCM water, in PySCF, 3 runs (22 atoms): 306 to 485 s each on 8 vCPUs (AMD EPYC).", "vibrations by B3LYP-D4 in C-PCM water, in PySCF, 5 runs (22 atoms): 327 to 421 s each on 16 vCPUs (AMD EPYC, Intel Xeon).", "relaxation of the lowest candidates by B3LYP-D4 in C-PCM water, in PySCF, 5 runs (3 to 11 atoms): 15 to 108 s each on 4 vCPUs (AMD EPYC).", "vibrations by B3LYP-D4 in C-PCM water, in PySCF, 5 runs (3 to 11 atoms): 7 to 152 s each on 4 vCPUs (AMD EPYC).", "search by a learned potential (OrbMol-v2) plus a model of solvation, 3 runs (3 to 9 atoms): 10 to 30 s each on 4 vCPUs (AMD EPYC).", "def2-TZVPD single points in PySCF, in four functionals in SMD water, and in ωB97M-V also in C-PCM and a vacuum, 10 runs (3 to 22 atoms): 18 to 461 s each on 4 vCPUs (AMD EPYC)."]}